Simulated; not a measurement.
{"formula": "CoBr2·6H2O", "space_group": "C2/m", "property": "relaxed structure and formation energy", "method": {"name": "r²SCAN+U+rVV10 (U = 2.3 eV on Co)", "program": "dft", "known_error": "On molecular and organic crystals with hydrogen in our tests, none with a Hubbard U, it put 14 formation energies 0.1 eV per atom below their measured enthalpies, and made volumes 5% too small, on average. Its competing phases and elements may have used any of our builds. Put on one zero, their energies agreed within 0.13 meV per atom in nine of ten, but about one magnetic run in fifty ended in another state."}, "notes": ["A learned potential took the relaxation's first steps, and DFT finished it. No distortion of lower symmetry was looked for, except any that an order of spins or orbitals brings, so the crystal may be unstable against one.", "The hull is built from a list of measured and predicted phases of these elements, in the same method. Most of those were relaxed by a learned potential and then loosely by DFT, which in a few left the potential's cell as it was.", "The energies of the metals with a U, and of O₂, F₂ and Cl₂, each have a shift that is fitted to measured formation enthalpies.", "The formation energy leaves out zero-point energy, which matters with so much hydrogen.", "A label such as O1 counts that element's sites, in the structure's order.", "Our list of phases has no other structure of this formula, so none was compared.", "Its gap is called direct or indirect in the zone of the magnetic cell, which is twice as large as the crystal's primitive cell and folds its bands.", "In our tests on oxides, the gap in r²SCAN with a U missed measured ones by 0.5 eV on average, and was about as often too wide as too narrow.", "r²SCAN+U+rVV10 can choose the wrong magnetic order, or give one to a crystal that really has none."], "caution": "Some of these results are doubtful; see the notes after them.", "structure": {"cell": {"a": 10.941, "b": 7.08, "c": 6.723, "beta": 125.88}, "sites": [["Co", "2a", 0, 0, 0], ["O", "4i", 0.2941, 0, 0.7073], ["O", "8j", 0.0411, 0.201, 0.2567], ["H", "4i", 0.1941, 0, 0.5524], ["H", "4i", 0.279, 0, 0.8373], ["H", "8j", 0.0456, 0.2599, 0.7616], ["H", "8j", 0.1072, 0.3068, 0.2787], ["Br", "4i", 0.2862, 0, 0.1846]], "relaxed_in": "r²SCAN+U+rVV10 (U = 2.3 eV on Co)", "before_relaxation": {"source": "a calculated one from the Materials Project", "space_group": "C2/m", "cell": {"a": 11.068, "b": 7.22, "c": 7.145, "beta": 125.8}, "sites": [["Co", "2a", 0, 0, 0], ["O", "4i", 0.2885, 0, 0.7014], ["O", "8j", 0.0428, 0.2014, 0.2441], ["H", "4i", 0.1913, 0, 0.5504], ["H", "4i", 0.2694, 0, 0.821], ["H", "8j", 0.0457, 0.2616, 0.7808], ["H", "8j", 0.1102, 0.3055, 0.2682], ["Br", "4i", 0.2836, 0, 0.1572]]}}, "values": {"formation_energy_eV_per_atom": -1.049, "energy_above_hull_meV_per_atom": 0, "band_gap_eV": 3.62, "gap_is_direct": true, "least_direct_gap_eV": 3.62, "density_g_per_cm3": 2.57, "volume_Å3_per_atom": 10.05, "magnetic_order": "antiferromagnetic", "kind_of_order_is_decided_in_this_method": true, "net_moment_μB_per_formula_unit": 0.0, "dimensions_of_bonding": 0, "is_polar": false, "nearest_neighbours_Å": {"O–H": 0.97, "Co–O": 2.07, "H–Br": 2.29}, "neighbours": {"Co": "4 O at 2.07 Å and 2 Br at 2.61 Å [CoO₄Br₂ octahedron, angles 87 to 93°]", "O1": "2 H at 0.97 and 0.98 Å (106° apart)", "O2": "2 H at 0.98 and 0.99 Å (105° apart) and 1 Co at 2.07 Å", "H1": "1 O at 0.97 Å, facing 2 O at 2.21 Å (O–H···O 138°)", "H2 and H3": "1 O at 0.98 Å, facing 1 Br at 2.29 to 2.37 Å (O–H···Br 159 to 171°)", "H4": "1 O at 0.99 Å, facing 1 O at 1.71 Å (O–H···O 174°)", "Br": "1 H at 2.29 Å (bonded to another atom) and 1 Co at 2.61 Å"}, "lowest_mixture_of_other_formulas": [{"formula": "CoBr2·4H2O", "space_group": "P2_1/c", "share_of_atoms": 0.714, "formation_energy_eV_per_atom": -1.019, "structure_is_from": "the Materials Project"}, {"formula": "H2O", "space_group": "R-3", "share_of_atoms": 0.286, "formation_energy_eV_per_atom": -1.085, "structure_is_from": "the Materials Project"}], "energy_above_that_mixture_meV_per_atom": -11}, "measured": ["Measured: density 2460 kg/m³ (298 K).", "Measured: density 2460 kg/m³, or 2.46 g/cm³ (298 K).", "Measured: formation enthalpy -482.8 kcal/mol for CoBr2(H2O)6, or -0.997 eV/atom (298 K).", "Measured: formation enthalpy -485.1 kcal/mol for CoBr2(H2O)6 (298 K).", "Measured: formation enthalpy -482.8 kcal/mol for CoBr2(H2O)6 (298 K)."], "notes_on_the_results": {"notes": ["The strongest bonds, judged by their lengths, form separate CoO₄H₈Br₂ and H₂O groups, and the shortest contact between those is O–H at 1.71 Å. Between atoms other than H it is O–O at 2.70 Å.", "The formation energy is relative to Co's fitted energy, O₂'s fitted energy, H₂ molecules and solid Br₂.", "Occupations of the d shells' natural orbitals, out of 1 for each spin, with U = 2.3 eV on Co: Co, majority 1.00 × 4, 0.99 and minority 0.99 × 2, 0.12, 0.11, 0.03.", "The electrons with a U may settle in several states, and this is the lowest that a search found in this cell."]}, "run_times": {"relaxation_and_ground_state": ["The learned potential PET-OMat, first guess at the structure, which DFT may not use (21 atoms): 17 s on 4 vCPUs (Intel Xeon).", "r²SCAN+U+rVV10 single point, 12 runs (spin-polarised): from 5 s (21 atoms, 48 k-points) to 10 s (42 atoms, 30 k-points, light settings) on 16 vCPUs (AMD EPYC), summing to 98 s.", "r²SCAN+U+rVV10 single point (21 atoms, 48 k-points, light settings): 5 s on 4 vCPUs (AMD EPYC).", "r²SCAN+U+rVV10 search for the lowest filling of the orbitals, 2 runs (21 atoms, 16 k-points, spin-polarised, light settings): 1.7 to 2.7 min each on 4 vCPUs (AMD EPYC).", "r²SCAN+U+rVV10 search for the lowest filling of the orbitals (42 atoms, 9 k-points, spin-polarised, light settings): 14 s on 16 vCPUs (AMD EPYC).", "r²SCAN+U+rVV10 relaxation, 6 runs (spin-polarised): from 7 s (21 atoms, 48 k-points, 2 steps) to 23 s (21 atoms, 48 k-points, 9 steps) on 16 vCPUs (AMD EPYC), summing to 1.7 min.", "r²SCAN+U+rVV10 single point (21 atoms, 48 k-points, spin-polarised): 17 s on 16 vCPUs (AMD EPYC).", "r²SCAN+U+rVV10 single point with band energies, 2 runs (42 atoms, 96 k-points, spin-polarised): 13 s (bands at 11 k-points) and 24 s (bands at 51 k-points) on 16 vCPUs (AMD EPYC).", "Together these used 91 vCPU-minutes."]}}